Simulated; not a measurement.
{"formula": "CaZn(CO3)2", "space_group": "R-3", "property": "point defect", "of": {"defect": "O vacancy"}, "method": {"name": "DD-RSH-CAM supercell at one k-point, with the atoms held where r²SCAN left them after a search in PBEsol, and corrected for its size", "program": "VASP 6.6.1, with our DFT code for the band gap and the permittivities, and pydefect 0.10.1 for the correction", "known_error": "Seven anion vacancies' levels were 0.2 eV from measured ones on average."}, "notes": ["Charges from +2 to −2 were calculated, in a supercell of 80 atoms whose images lie 9.6 Å apart. There, at one mean-value k-point, away from Γ, VASP relaxed nine defect structures with PBEsol, and then, with r²SCAN, the best at each charge that the defect held. A relaxation stops, often at its first step in the second functional, once it is predicted to gain under 4 meV more in the first or 8 meV in the second, and that gain is counted. One that runs out of steps may have up to 50 meV left. The size correction (after Kumagai and Oba) uses a static permittivity of 8.0 to 9.9 by axis.", "The remaining notes are on the crystal's structure and ground state.", "The gap in r²SCAN is typically 20 to 30% too narrow, by our tests."], "caution": "Some of these results are doubtful; see the notes after them.", "structure": {"cell": {"a": 4.812, "c": 16.017}, "sites": [["Ca", "3a", 0, 0, 0], ["Zn", "3b", 0, 0, 0.5], ["C", "6c", 0, 0, 0.2423], ["O", "18f", 0.0275, 0.2799, 0.2436]], "relaxed_in": "r²SCAN", "starting_structure": "a calculated one from the Materials Project"}, "values": {"host_band_gap_eV": 8.97, "stable_charges": [2, 1, 0, -1, -2], "transition_levels": [{"charges": "+2/+1", "above_valence_band_eV": 4.12, "below_conduction_band_eV": 4.85}, {"charges": "+1/0", "above_valence_band_eV": 4.32, "below_conduction_band_eV": 4.65}, {"charges": "0/-1", "above_valence_band_eV": 7.11, "below_conduction_band_eV": 1.85}, {"charges": "-1/-2", "above_valence_band_eV": 8.22, "below_conduction_band_eV": 0.75}]}, "ground_state": {"method": "r²SCAN", "program": "our DFT code", "energy_above_hull_meV_per_atom": 1, "magnetic_order": "none"}, "notes_on_the_results": {"notes": ["VASP then ran DD-RSH-CAM on five of the defect's structures and on the perfect cell, with the atoms held. Those are the states that were stable in r²SCAN or might become so, and the hybrid hasn't tested any other charge. The valence-band top is the perfect cell's highest level, moved by r²SCAN's step from its k-point to the true top, and the gap of 9.0 eV is DD-RSH-CAM's by our DFT code. DD-RSH-CAM's share of exact exchange falls from 100% at short range to 34% at long range, which is the inverse of the crystal's electronic permittivity, and is half way between at 0.3 Å.", "As the Fermi level rises through the gap, the defect's charge goes from +2 to +1, then 0, then −1, then −2. (+2/+1) lies 4.12 eV above the valence-band top and 4.85 eV below the conduction-band bottom. (+1/0) lies 4.32 eV above the valence-band top and 4.65 eV below the conduction-band bottom. (0/−1) lies 7.11 eV above the valence-band top and 1.85 eV below the conduction-band bottom. (−1/−2) lies 8.22 eV above the valence-band top and 0.75 eV below the conduction-band bottom.", "Counting from the valence-band top, the study from r²SCAN's energies, in HSE06's gap of 6.2 eV, has (+2/+1) at 2.32 eV; (+1/0) at 2.40 eV; (0/−1) at 5.02 eV; (−1/−2) at 6.07 eV. That puts (+2/+1) 3.85 eV, (+1/0) 3.78 eV, (0/−1) 1.16 eV and (−1/−2) 0.11 eV below HSE06's conduction-band bottom.", "At a charge of +2, its nearest C (at first 1.29 Å away) moves about 0.45 Å outwards. At a charge of +1, with one unpaired electron and 94% of the atoms' spin on one C and two O, its nearest C (at first 1.29 Å away) moves about 0.05 Å outwards. At a charge of 0, its nearest C (at first 1.29 Å away) moves about 0.35 Å inwards. At a charge of −1, with one unpaired electron and 65% of the atoms' spin on one C, its nearest C (at first 1.29 Å away) moves about 0.3 Å inwards. At a charge of −2, its nearest C (at first 1.29 Å away) moves about 0.15 Å inwards.", "At a charge of 0, DD-RSH-CAM leaves a force of 1.5 eV/Å, net of any in the perfect cell, on an atom, so that state might gain up to some tenths of an eV by relaxing.", "The charge +1 is stable by only 0.10 eV, which is within this method's error, so it may not be stable at all. In the study in r²SCAN, the last electron at a charge of −2 is bound hardly more deeply, if at all, than one that traps itself in the perfect crystal, which gains 0.84 eV with its self-interaction avoided. So it may belong or pass to the host, and that charge may not be stable. In our tests on nine oxides of Zn, Cd or main-group metals, DD-RSH-CAM's gap was always wider than the measured one, by 0.7 eV on average. So this gap may be too wide, and levels may lie nearer one edge or both than is given."]}, "run_times": {"this_property": ["Our DFT code, r²SCAN DFPT permittivity and Born charges with their ground state (10 atoms, 98 k-points, further k-points of its own for the field's response): 5 s on 16 vCPUs (AMD EPYC).", "Our DFT code, RPA@r²SCAN dielectric matrix at one q-point with its ground state (10 atoms, 4 k-points, 961 empty bands, 150 eV screening cutoff): 5 s on 16 vCPUs (AMD EPYC).", "Our DFT code, DD-RSH-CAM single point (10 atoms, 4×4×4 k-mesh): 17 s on 16 vCPUs (AMD EPYC).", "Our DFT code, DD-RSH-CAM's screened stand-in single point with band energies (10 atoms, 4×4×4 k-mesh, bands at 2 k-points): 22 s on 16 vCPUs (AMD EPYC).", "Our DFT code, r²SCAN single point (10 atoms, 98 k-points): 5 s on 4 vCPUs (AMD EPYC).", "Our DFT code, HSE06 single point with band energies (10 atoms, 4×4×4 k-mesh, bands at 2 k-points): 18 s on 16 vCPUs (AMD EPYC).", "Our DFT code, r²SCAN single point with band energies (10 atoms, 196 k-points, bands at 4 k-points): 7 s on 4 vCPUs (AMD EPYC).", "Our DFT code, r²SCAN DFPT Γ-point phonons, permittivity and Born charges with their ground state (10 atoms, 98 k-points, further k-points of its own for the field's response): 14 s on 16 vCPUs (AMD EPYC).", "pydefect, finite-size charge corrections, 16 runs: 2 to 3 s each on 4 vCPUs (AMD EPYC), summing to 34 s.", "Its runs, timed or not, include those on the perfect crystal, and the semilocal search for the defect's structures."]}}